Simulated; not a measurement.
{"formula": "Y2Sc4Ge3O2", "space_group": "I4/mmm", "property": "optical response and colour of a metal", "method": {"name": "r²SCAN", "program": "our DFT code", "known_error": "In our tests on 21 metals, its reflectance near 633 nm missed the measured one by 4 percentage points in the median, but by 19 to 28 in copper, TiN and AuAl₂, and in an earlier test by 38 in VN."}, "notes": ["The spectrum is that of independent particles, without local fields or spin–orbit coupling. The free electrons' damping isn't calculated, but taken as 0.1 eV. The transitions between bands are smeared by 0.1 eV, and their lifetimes, which would smooth peaks and dips, are left out.", "A reflectance is a flat surface's at normal incidence, and the colour is that of its mirror reflection in daylight. They and ε are means over polarisations. The film is free-standing and has that mean ε, and the sunlight is AM1.5G. The sphere is far smaller than the wavelength, and a value for a range is a mean over photon energy.", "These are the figures of the magnetic order that is given, and can change much with that order. The plasma energy and colour can be far off if the moments are false.", "The lowest plasmon is taken as the first energy at which ε₁ rises through zero with an ε₂ under 2, or under 5 if that zero is sharp. The strongest peak of energy loss can lie far higher. Over 8 eV ε₁ often grazes zero, so the plasmon can be many eV wide, and another zero could have counted. Its energy hasn't been tested against measurement."], "caution": "The crystal's structure or ground state is in some doubt; see the notes after the results.", "values": {"unscreened_plasma_energy_of_free_electrons_eV": 2.1, "least_unscreened_plasma_energy_over_polarisations_eV": 1.25, "polarisation_of_plasmon_and_onset": "across c", "lowest_plasmon_eV": 15.28, "interband_onset_eV": null, "reflectance_percent": {"450 nm": 41, "550 nm": 40, "633 nm": 41, "650 nm": 41}, "permittivity_at_633_nm": {"ε1": 7.1, "ε2": 13}, "interband_ε2": {"0.5 eV": 32, "0.75 eV": 14, "1 eV": 12, "1.25 eV": 13, "1.5 eV": 13, "2 eV": 13, "3 eV": 10, "5 eV": 8.4}, "colour_CIELAB": {"L*": 70, "a*": 0, "b*": 0, "C*": 0}, "sunlight_absorbed_by_an_opaque_piece_percent": 58, "daylight_through_a_10_nm_film_percent": 33, "width_of_hyperbolic_range_eV": 0.0, "absorption_of_a_small_sphere_in_water_um2_per_um3": {"400 to 700 nm": 15, "700 to 1350 nm": 6.4}, "mean_interband_ε2_from_800_to_2500_nm": 15}, "structure": {"cell": {"a": 4.258, "c": 22.874}, "sites": [["Y", "4e", 0, 0, 0.3046], ["Sc", "8g", 0, 0.5, 0.0788], ["Ge", "2a", 0, 0, 0], ["Ge", "4e", 0, 0, 0.1713], ["O", "4e", 0, 0, 0.4096]], "relaxed_in": "r²SCAN", "starting_structure": "a calculated one from the Alexandria database"}, "ground_state": {"method": "r²SCAN", "program": "our DFT code", "energy_above_hull_meV_per_atom": 9, "magnetic_order": "ferromagnetic", "kind_of_order_is_decided_in_this_method": false}, "repeats": [{"of": "a metal's optical spectrum", "report": ["Where the record gives no value, any figure that this repeat has for it isn't a value either.", "Optical spectrum by independent particles, in VASP with r²SCAN, on the structure that r²SCAN relaxed in our DFT code, without local fields or spin–orbit coupling. It takes from our DFT code what the highest bands add to ε₁. The free electrons' damping isn't calculated, but taken as 0.1 eV. VASP smears the transitions by 0.25 eV, against 0.1 in our DFT code, so more of the lowest ones' absorption can show at 0.5 eV.", "The free electrons' plasma energy is 2.10 eV (2.4 across c and 1.2 along c). The plasmon is given for light polarised across c, where the crystal conducts best. That polarisation's ε₁ first rises through zero at 0.93 eV, but with an ε₂ of 15 that is too damped to count as a plasmon. The lowest zero that is sharp, or has little loss, is the plasmon at 15.26 eV.", "The transitions between bands give a mean ε₂ of 29 at 0.5 eV, 13 at 1 eV, 12 at 2 eV, 10 at 3 eV and 8.4 at 5 eV. For light polarised across c, their ε₂ is already over 1 at 0.3 eV, the lowest energy that is looked at, so no onset is given. A clear window, in which it stays under 1 just above the plasmon, is looked for only where the plasmon lies under 5 eV.", "At 633 nm (1.96 eV) the mean ε is 6.8 + 12i, which carries no surface plasmon at this wavelength, so that the quality −ε₁/ε₂ counts as 0, and a flat surface reflects 40%, as a mean over polarisations. By axis it reflects 39% across c and 43% along c, a contrast of 4 points.", "It reflects 40% at 450 nm, 40% at 550 nm and 40% at 650 nm. In daylight that is a lightness L* of 70, with a* = 0 (red is positive and green negative) and b* = 0 (yellow is positive and blue negative), for a chroma of 0.", "An opaque piece absorbs 58% of sunlight (AM1.5G), and a free film 10 nm thick, with its ε averaged over directions, would pass 34% of daylight.", "A sphere of it in water, far smaller than the wavelength, has a cross-section for absorption, in μm² for each μm³, of 15 from 400 to 700 nm and 6.6 from 700 to 1350 nm, as means over photon energy. It has no strong, clear peak between 0.5 and 5 eV, but rises to 48 by 5 eV. The sphere's plasmon needs ε₁ near −3.5 and a small ε₂.", "From 800 to 2500 nm the transitions between bands give a mean ε₂ of 16. Within that range their ε₂ is 29 at 0.5 eV, 19 at 0.75 eV, 13 at 1 eV, 13 at 1.25 eV and 13 at 1.5 eV.", "From 0.3 eV, the lowest energy that is looked at, to 0.93 eV, ε₁ is negative for one polarisation and positive for another, and that is the widest of several such stretches. But to count as hyperbolic it has to be larger in size than ε₂ in both, and no such range is 0.05 eV wide. Within that stretch it comes nearest at 0.30 eV, where ε is −24 + 65i across c and 19 + 25i along c.", "These values are from the mean of the spectra on several k-meshes, whose plasma energies are 2.1, 2.1 and 2.1 eV."]}], "notes_on_the_results": {"notes": ["The free electrons' plasma energy is 2.10 eV (2.4 across c and 1.2 along c). The plasmon is given for light polarised across c, where the crystal conducts best. That polarisation's ε₁ first rises through zero at 0.87 eV, but with an ε₂ of 13 that is too damped to count as a plasmon. The lowest zero that is sharp, or has little loss, is the plasmon at 15.28 eV.", "For light polarised across c, the ε₂ of the transitions between bands is already over 1 at 0.3 eV, the lowest energy that is looked at, so no onset is given. A clear window, in which it stays under 1 just above the plasmon, is looked for only where the plasmon lies under 5 eV.", "At 633 nm, depending on the polarisation, it reflects 40% across c and 43% along c, a contrast of 3 points.", "The absorption of a small sphere of it in water has no strong, clear peak between 0.5 and 5 eV, but rises to 48 μm² per μm³ by 5 eV. The sphere's plasmon needs ε₁ near −3.5 and a small ε₂.", "From 0.3 eV, the lowest energy that is looked at, to 0.86 eV, ε₁ is negative for one polarisation and positive for another, and that is the widest of several such stretches. But to count as hyperbolic it has to be larger in size than ε₂ in both, and no such range is 0.05 eV wide. Within that stretch it comes nearest at 0.68 eV, where ε is −12 + 21i across c and 11 + 14i along c.", "The remaining notes are on the crystal's structure and ground state.", "The magnetic order is undecided, since no order with opposed spins was tried. DFT often gives a metal weak moments that the real one lacks, so this one's may not be real."]}, "run_times": {"this_property": ["Our DFT code, r²SCAN single point with independent-particle optics (11 atoms, 512 k-points, 155 bands, k·p interpolation between the k-points, spin-polarised): 81 s on 16 vCPUs (AMD EPYC)."]}}